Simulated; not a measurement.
{"formula": "Y6SbO12", "space_group": "R-3", "property": "electric field gradients and quadrupole couplings", "method": {"name": "r²SCAN", "program": "dft", "known_error": "In our tests on 74 crystals, none a known magnet or with a U, 83 quadrupole couplings lay typically 10% from the measured ones, but small ones can be far off, and in four salts with nearly degenerate d orbitals Fe's Mössbauer splittings were mostly 1.6 to 3 times too large."}, "notes": ["The gradients are for atoms at rest. Vzz is the tensor's principal value of largest size. A coupling is the size of eQVzz/h, for the isotope's tabulated quadrupole moment Q (Stone, IAEA, INDC(NDS)-0833, 2021). A site's number counts its element's sites in the structure's order.", "Spin–orbit coupling is left out, which can move the gradients at and beside Sb. In our tests it moved some heavy elements' by next to nothing, and Bi's in Bi₂Se₃ by over half.", "The gradients are those of the magnetic state, whose order, uneven filling of the orbitals or slight distortion can give a site a gradient or an asymmetry that the structure's symmetry forbids. Where it makes a site's atoms differ, the largest is given. An NQR line leaves out the hyperfine field of that order, which would split it.", "The remaining notes are on the crystal's structure and ground state.", "Without a U, r²SCAN can turn an insulating oxide or halide with moments into a metal.", "r²SCAN can give a metal moments that are too large, or that the real one lacks, and can choose the wrong order."], "caution": "Some of these results are doubtful; see the notes after them.", "structure": {"cell": {"a": 9.8, "c": 9.296}, "sites": [["Y", "18f", 0.0485, 0.259, 0.6501], ["Sb", "3a", 0, 0, 0], ["O", "18f", 0.0359, 0.2234, 0.4009], ["O", "18f", 0.0418, 0.1926, 0.8895]], "relaxed_in": "r²SCAN", "starting_structure": "a calculated one from the Alexandria database"}, "values": {"sites": {"Y": {"Vzz_1e21_V_per_m2": -7.68, "asymmetry": 0.5}, "Sb": {"Vzz_1e21_V_per_m2": 6.34, "asymmetry": 0.0, "Vzz_axis": "along c", "isotope": "121Sb", "quadrupole_coupling_size_MHz": 83.3, "highest_NQR_line_MHz": 25.0}, "O1": {"Vzz_1e21_V_per_m2": 1.27, "asymmetry": 0.81, "isotope": "17O", "quadrupole_coupling_size_MHz": 0.785, "highest_NQR_line_MHz": 0.214}, "O2": {"Vzz_1e21_V_per_m2": 7.2, "asymmetry": 0.12, "isotope": "17O", "quadrupole_coupling_size_MHz": 4.46, "highest_NQR_line_MHz": 1.33}}}, "ground_state": {"method": "r²SCAN", "program": "dft", "energy_above_hull_meV_per_atom": 27, "magnetic_order": "ferromagnetic"}, "notes_on_the_results": {"notes": ["By Löwdin's projections, Sb's p orbital along the axis of Vzz holds 0.59 electrons, and the two across it 0.60 each on average. These counts move charge from anions to cations, so they compare only between sites with like neighbours, and to about 0.03 electron. In our tests an imbalance of under 0.2 electron followed the gradient poorly.", "At Y, O1 and O2, a coarser mesh of k-points may change the gradient by up to a quarter, or by 0.04 × 10²¹ V/m² where it is small.", "Where the asymmetry is near 1, Vzz's sign and axis say little.", "The remaining notes are on the crystal's structure and ground state.", "The ground state's Fermi level lies about 0.1 eV below a gap of about 4.3 eV, with 1 hole between them for every 19 atoms."]}, "run_times": {"this_property": ["r²SCAN single point with electric field gradients, 2 runs (19 atoms, spin-polarised): 27 s (325 k-points) and 79 s (896 k-points) on 16 vCPUs (AMD EPYC).", "r²SCAN single point (19 atoms, 325 k-points, spin-polarised): 35 s on 16 vCPUs (AMD EPYC).", "Together these used 38 vCPU-minutes."]}}